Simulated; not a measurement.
{"series": "Guests put into the same voids of amorphous Ta₄N, in which only the guest changes", "guest": "B", "host": "amorphous Ta₄N", "what": "One extra B atom, put in turn into each cell's roomiest void and the roomiest that lies 4.5 Å or more from that, and the lowest way that was found out of the place in which it comes to rest. That can be the site of a host atom, which it has pushed away. These are single hops, often uphill or with neighbours moving too, and not a path across the film.", "method": "Plane-wave PAW DFT in our DFT code, in neutral cells at the host's own lattice, with a Gaussian smearing of 0.1 eV and no vibrational terms. r²SCAN relaxed the atoms to about 0.025 eV/Å, and ran climbing-image elastic bands to 0.06, at the one k-point (¼, ¼, ¼) and without the program's default test that a top has only one unstable direction. Its energies are single points with a search for lower electronic states, on a shifted 2×2×2 mesh, with a smooth cutoff centred on 510 eV, and are extrapolated to no smearing. PBEsol and RPBE have the same structures, scaled to the host's volume in that functional, with no relaxation or search of their own, so a very low barrier can come out negative. They start from r²SCAN's state, or for a foreign guest from V to Ni afresh, with a moment on it.", "search": "The learned potential PET-MAD-S 1.6 let the guest fall, up to six times, to any lower state that it found within 2 Å or behind a barrier under 0.3 eV. It then pulled it in up to 16 directions until it rested in a well 2 Å or more away, and relaxed up to six of those paths. r²SCAN ran up to four of the lowest. From r²SCAN's start, another learned potential then made bands to up to 32 points around the guest, and r²SCAN ran up to three of the lowest. Where r²SCAN met a lower start, both searches proposed again from there, for up to six rounds in all. r²SCAN's lowest band from the last start that moves the guest 1.8 Å or more is given, with any that ends in a well preferred.", "definitions": "The solution energy is the cell's with the guest, less the host's and that of an atom of the guest's element. Where the host relaxed to a lower state once the guest was taken out, that state is the reference (host_settled_by_eV). The barrier is the path's top over its start, and the top over the element is the sum of those two. Any settling of the glass along the path counts in its top and end. An element's reference is its crystal, relaxed in each functional: α-rhombohedral B. A rate is (kT/h) exp(−barrier/kT), with that prefactor assumed, for a guest that is already at the start. It ignores the hop back, and so is no rate of diffusion. Neighbours lie within 0.45 Å of the sum of the two covalent radii. Charges and volumes are Bader's, and are null where the program warned of unstable basins at or beside the guest, and for Be, whose charges proved erratic. Moments are Hirshfeld's, and in a host that is otherwise no magnet a small one on the cell alone may be an artefact. atoms_near lists those within 3.6 Å of the guest, by their x, y and z from it in Å. band is at the one k-point, and gives each image's distance of the guest from its start in Å, and its energy in eV. Of the other bands, an unfinished one was usually stopped as too high, so its top is no saddle, and one to no well ends under 0.05 eV below its top. band's_warnings are the program's own codes. estimated_change_at_a_relaxed_volume_eV comes from the pressures and the bulk modulus, and isn't included in any value.", "lab_check": "This missed its check. It rests on three loose measurements of Cu's activation energy, with a mark of 25% on average. The last probably includes the energy of solution, and our mean top over the element is 58% under it. We found no value that we could use for amorphous Ta–N, Ta–Si–N, Ti–Si–N, W–N or a carbide. In 32 scored cases in metallic glasses the same barrier was on average 53% off, and too low in all. So these single hops' barriers and rates shouldn't be taken for those of long-range diffusion. No solution energy was checked.", "known_errors": "Sites differ, so in nitrides and carbides a case's mean solution energy has a standard error of about 0.24 eV (34% of its typical size), and its mean barrier one of 0.23 eV (18%). In other hosts those are 0.16 eV (26%) and 0.18 eV (16%). A missed path leaves a barrier too high, and a missed site leaves a solution energy too high and usually its barrier too low. A settling of the glass that no run exposed counts as binding, and leaves a solution energy too low. The later rounds of the search lowered the first round's top by over 0.1 eV in 161 of 791 voids. In 5% of hops the motion across the top is chiefly the host's, so the barrier of the guest's own step may differ. In 15 cases, a search twice as hard from another seed moved 90 solution energies by a mean of 0.24 eV (31% of their mean size): 22 down and 14 up by over 0.1 eV, and at worst by 2.0. It moved 88 barriers by a mean of 0.29 eV (22% of their mean size): 22 down and 24 up by over 0.1 eV, and at worst by 2.5. It moved those 15 cases' mean barriers by a mean of 0.16 eV (12% of their mean size). Going from the one k-point to the mesh moved 1309 barriers of voids and vacancies by a mean of 0.05 eV (5% of their mean size), and a 3×3×3 mesh then moved 16 voids' barriers by a mean of 0.02 eV (1% of their mean size). VASP's r²SCAN, on the same structures, differed from 23 barriers by a mean of 0.005 eV (0.5% of their mean size). The test of a top's order left 13 voids' barriers unchanged, 12 of them in metallic glasses. Three more, in trial cells of nitrides, gave no comparison, as the repeat found a lower start. No larger cell was tried.", "the_host": {"cells": "3 periodic cells with no surface, chosen from four or five for a low energy and no strong Bragg peak, though so small a cell can be partly ordered or demixed. Learned potentials quenched them from the melt (NEP89, under 1 GPa, at about 200 K/ps; PET-MAD-S 1.6 at about 300 K/ps), with springs to keep hot anions from pairing. The learned PET-MAD-S 1.6 annealed each briefly and kept whichever of 650 or more local disturbances, swaps of unlike atoms among them, lowered it, and r²SCAN relaxed it to about zero stress. Such a glass can still settle further, and a deposited film can be more porous, less pure or crystalline.", "atoms_in_a_cell": {"N": 20, "Ta": 80}, "in_r²SCAN_without_spin": {"density_g_cm3": 15.5, "one_cell's_rough_bulk_modulus_GPa": 220, "states_at_the_Fermi_level_per_eV_and_atom": 0.56, "mean_Bader_charges_e": {"N": -1.79, "Ta": 0.45}}}, "over_the_voids": {"solution_energy_eV": {"count": 6, "mean": {"r²SCAN": -1.29, "PBEsol": -1.29, "RPBE": -1.18}, "r²SCAN's_range": [-2.4, -0.15], "r²SCAN's_standard_error": 0.38, "methods'_agreement_beyond_0.05_eV": {"on_each_member's_sign": {"agree": 6, "disagree": 0}, "on_each_pair's_order": {"agree": 14, "disagree": 0, "too_close_to_tell": 1}}}, "barrier_eV": {"count": 6, "mean": {"r²SCAN": 1.75, "PBEsol": 1.71, "RPBE": 1.62}, "r²SCAN's_range": [0.81, 3.04], "r²SCAN's_standard_error": 0.34, "methods'_agreement_beyond_0.05_eV": {"on_each_member's_sign": {"agree": 6, "disagree": 0}, "on_each_pair's_order": {"agree": 14, "disagree": 1}}}, "top_over_the_element_eV": {"count": 6, "mean": {"r²SCAN": 0.45, "PBEsol": 0.42, "RPBE": 0.45}, "r²SCAN's_range": [-0.24, 1.02], "r²SCAN's_standard_error": 0.18, "methods'_agreement_beyond_0.05_eV": {"on_each_member's_sign": {"agree": 6, "disagree": 0}, "on_each_pair's_order": {"agree": 13, "disagree": 0, "too_close_to_tell": 2}}}}, "voids": [{"cell": 1, "took_the_site_of_a_host_atom": "N", "solution_energy_eV": {"r²SCAN": -0.58, "PBEsol": -0.65, "RPBE": -0.57}, "barrier_eV": {"r²SCAN": 1.6, "PBEsol": 1.55, "RPBE": 1.58}, "top_over_the_element_eV": {"r²SCAN": 1.02, "PBEsol": 0.9, "RPBE": 1.01}, "end_over_start_eV": {"r²SCAN": 0.28, "PBEsol": 0.18, "RPBE": 0.39}, "log10_of_the_hop's_rate_per_s": {"100 °C": {"r²SCAN": -8.7, "PBEsol": -8.0, "RPBE": -8.5, "spread": 0.7}, "400 °C": {"r²SCAN": 1.2, "PBEsol": 1.6, "RPBE": 1.3, "spread": 0.4}}, "in_r²SCAN": {"start's_distance_from_the_void_Å": 2.5, "at_the_start": {"neighbours": {"N": {"count": 1, "shortest_Å": 1.47, "mean_Å": 1.47}, "Ta": {"count": 7, "shortest_Å": 2.26, "mean_Å": 2.42}}, "charge_e": -0.44, "volume_Å³": 8.8, "moment_μB": 0.0, "atoms_near": "N 0.98 -0.91 -0.61; Ta -0.34 2.23 -0.20; Ta -0.46 0.42 2.29; Ta -2.37 -0.07 -0.23; Ta 1.61 -0.95 1.48; Ta -0.72 -2.31 -0.29; Ta -0.40 -0.33 -2.39; Ta 2.31 0.73 -1.11; N -2.55 0.07 2.15; Ta 2.25 1.98 1.48; Ta 2.23 -2.28 -1.42"}, "host_atoms_displaced_over_1_Å_at_the_start": {"N": 1, "Ta": 1}, "rise_in_the_cell's_pressure_on_insertion_GPa": 0.84, "estimated_change_at_a_relaxed_volume_eV": {"solution_energy": -0.01, "barrier": 0.01}, "at_the_top": {"neighbours": {"N": {"count": 1, "shortest_Å": 1.95, "mean_Å": 1.95}, "Ta": {"count": 6, "shortest_Å": 2.19, "mean_Å": 2.48}}, "charge_e": -0.87, "volume_Å³": 10.9, "moment_μB": 0.0, "atoms_near": "N 1.44 -0.54 -1.19; Ta 1.94 -0.52 0.88; Ta -1.93 0.02 -1.05; Ta 0.37 2.16 -0.84; Ta -0.12 -2.18 -0.88; N -2.00 0.15 1.65; Ta 0.64 1.81 2.03; Ta 0.24 -0.24 -2.96; Ta -1.98 2.17 1.18; Ta -1.80 -1.88 1.82; N -0.40 3.38 0.78; Ta 0.92 -3.02 1.53; Ta 3.05 0.87 -1.69"}, "moving_most_across_the_top": "the guest", "at_the_end": {"neighbours": {"N": {"count": 1, "shortest_Å": 1.53, "mean_Å": 1.53}, "Ta": {"count": 7, "shortest_Å": 2.26, "mean_Å": 2.54}}, "charge_e": -0.4, "volume_Å³": 9.6, "moment_μB": 0.0}, "jump_Å": 2.22, "neighbours_left_behind": 4, "other_atoms_that_moved_over_1_Å": ["Ta 1.3"], "band": [[0.0, 0.0], [0.1, 0.28], [0.2, 0.89], [0.4, 1.01], [0.9, 1.51], [1.6, 0.6], [2.0, 0.3], [2.2, 0.18]], "other_bands'_tops_eV": ["1.53", "1.63", "1.69", "1.74", "1.81"], "moved_with_spin": false, "rise_in_the_cell's_pressure_from_start_to_top_GPa": -0.26}}, {"cell": 1, "solution_energy_eV": {"r²SCAN": -1.89, "PBEsol": -1.91, "RPBE": -1.68}, "barrier_eV": {"r²SCAN": 1.65, "PBEsol": 1.78, "RPBE": 1.53}, "top_over_the_element_eV": {"r²SCAN": -0.24, "PBEsol": -0.13, "RPBE": -0.16}, "end_over_start_eV": {"r²SCAN": 1.46, "PBEsol": 1.56, "RPBE": 1.31}, "log10_of_the_hop's_rate_per_s": {"100 °C": {"r²SCAN": -9.4, "PBEsol": -11.1, "RPBE": -7.7, "spread": 3.4}, "400 °C": {"r²SCAN": 0.8, "PBEsol": -0.2, "RPBE": 1.7, "spread": 1.9}}, "in_r²SCAN": {"start's_distance_from_the_void_Å": 1.0, "at_the_start": {"neighbours": {"Ta": {"count": 8, "shortest_Å": 2.37, "mean_Å": 2.48}}, "charge_e": -1.64, "volume_Å³": 12.9, "moment_μB": 0.0, "atoms_near": "Ta -1.27 -1.38 1.44; Ta -0.01 2.12 -1.09; Ta 2.24 0.42 -0.76; Ta -0.35 -0.56 -2.38; Ta -1.17 1.69 1.41; Ta -2.45 0.17 -0.55; Ta 0.58 -2.39 -0.67; Ta 1.24 0.31 2.34; N 0.42 -2.73 1.36; N -2.26 2.19 -0.90; N 2.56 -1.79 -1.00"}, "host_atoms_displaced_over_1_Å_at_the_start": {}, "rise_in_the_cell's_pressure_on_insertion_GPa": 0.06, "estimated_change_at_a_relaxed_volume_eV": {"solution_energy": 0.0, "barrier": -0.02}, "at_the_top": {"neighbours": {"Ta": {"count": 7, "shortest_Å": 2.15, "mean_Å": 2.39}}, "charge_e": -1.62, "volume_Å³": 12.0, "moment_μB": 0.0, "atoms_near": "Ta -2.12 0.02 0.37; Ta 1.99 0.84 0.09; Ta -0.72 0.12 -2.11; Ta 0.77 -1.52 1.55; Ta -0.34 1.16 2.13; Ta -0.27 2.68 -0.27; Ta 1.57 -1.51 -1.68; Ta -1.24 -2.78 0.08; N -0.54 2.19 -2.51; N -2.92 0.22 -1.87"}, "moving_most_across_the_top": "the guest", "at_the_end": {"neighbours": {"Ta": {"count": 6, "shortest_Å": 2.11, "mean_Å": 2.24}}, "charge_e": -1.73, "volume_Å³": 11.9, "moment_μB": 0.0}, "jump_Å": 2.71, "neighbours_left_behind": 5, "other_atoms_that_moved_over_1_Å": [], "band": [[0.0, 0.0], [0.1, 0.19], [0.6, 0.54], [1.1, 0.78], [1.5, 0.96], [1.8, 1.23], [2.3, 1.56], [2.6, 1.44], [2.7, 1.39]], "other_bands'_tops_eV": ["2.69", "2.04 (unfinished)", "2.12 (unfinished)"], "moved_with_spin": false, "rise_in_the_cell's_pressure_from_start_to_top_GPa": 0.9}}, {"cell": 2, "solution_energy_eV": {"r²SCAN": -0.15, "PBEsol": -0.14, "RPBE": -0.12}, "barrier_eV": {"r²SCAN": 0.81, "PBEsol": 0.53, "RPBE": 0.75}, "top_over_the_element_eV": {"r²SCAN": 0.66, "PBEsol": 0.38, "RPBE": 0.63}, "end_over_start_eV": {"r²SCAN": 0.37, "PBEsol": 0.25, "RPBE": 0.37}, "log10_of_the_hop's_rate_per_s": {"100 °C": {"r²SCAN": 1.9, "PBEsol": 5.8, "RPBE": 2.7, "spread": 3.9}, "400 °C": {"r²SCAN": 7.1, "PBEsol": 9.2, "RPBE": 7.5, "spread": 2.1}}, "in_r²SCAN": {"start's_distance_from_the_void_Å": 1.3, "at_the_start": {"neighbours": {"Ta": {"count": 5, "shortest_Å": 2.19, "mean_Å": 2.29}}, "charge_e": -1.44, "volume_Å³": 13.2, "moment_μB": 0.0, "atoms_near": "Ta 1.87 0.17 1.14; Ta 1.14 -0.73 -1.74; Ta -1.91 -0.70 -0.94; Ta -0.97 0.01 2.10; Ta -0.02 -2.44 0.47; N 0.81 -1.39 2.20; N -1.88 1.34 -1.76; N -2.86 -0.05 1.03; N 0.88 1.06 -2.82; N -1.22 2.18 1.91; Ta 2.00 2.03 -1.36; N 2.10 2.17 0.94; Ta -2.45 2.05 0.27"}, "host_atoms_displaced_over_1_Å_at_the_start": {}, "rise_in_the_cell's_pressure_on_insertion_GPa": 0.79, "estimated_change_at_a_relaxed_volume_eV": {"solution_energy": -0.01, "barrier": 0.01}, "at_the_top": {"neighbours": {"Ta": {"count": 7, "shortest_Å": 2.4, "mean_Å": 2.59}}, "charge_e": -0.91, "volume_Å³": 12.2, "moment_μB": 0.0, "atoms_near": "N -1.58 0.32 -1.32; Ta -1.61 -1.72 -0.43; Ta -2.17 1.02 0.76; Ta 1.32 -1.72 -1.28; Ta 2.16 0.99 -0.88; Ta -0.13 2.51 -0.57; Ta 1.97 -0.86 1.51; N 1.09 0.03 -2.43; N -1.05 1.20 2.48; N 2.31 1.14 1.44; Ta -0.82 -0.99 2.67; N -2.65 -1.03 1.51; Ta -0.67 -0.84 -3.12; Ta 0.88 1.26 3.15"}, "moving_most_across_the_top": "the guest", "at_the_end": {"neighbours": {"N": {"count": 2, "shortest_Å": 1.51, "mean_Å": 1.55}, "Ta": {"count": 6, "shortest_Å": 2.23, "mean_Å": 2.51}}, "charge_e": 0.52, "volume_Å³": 7.0, "moment_μB": 0.0}, "jump_Å": 2.62, "neighbours_left_behind": 5, "other_atoms_that_moved_over_1_Å": [], "band": [[0.0, 0.0], [0.5, 0.22], [1.1, 0.76], [1.5, 0.43], [1.6, 0.46], [2.1, 0.57], [2.5, 0.54], [2.6, 0.33]], "other_bands'_tops_eV": ["0.76", "0.79", "0.79", "0.85", "1.26 (unfinished)"], "moved_with_spin": false, "rise_in_the_cell's_pressure_from_start_to_top_GPa": -0.55}}, {"cell": 2, "solution_energy_eV": {"r²SCAN": -2.4, "PBEsol": -2.33, "RPBE": -2.16}, "barrier_eV": {"r²SCAN": 3.04, "PBEsol": 3.05, "RPBE": 2.8}, "top_over_the_element_eV": {"r²SCAN": 0.65, "PBEsol": 0.71, "RPBE": 0.64}, "end_over_start_eV": {"r²SCAN": 2.26, "PBEsol": 2.31, "RPBE": 2.09}, "log10_of_the_hop's_rate_per_s": {"100 °C": {"r²SCAN": -28.2, "PBEsol": -28.2, "RPBE": -24.9, "spread": 3.3}, "400 °C": {"r²SCAN": -9.6, "PBEsol": -9.7, "RPBE": -7.8, "spread": 1.9}}, "in_r²SCAN": {"start's_distance_from_the_void_Å": 0.3, "at_the_start": {"neighbours": {"Ta": {"count": 8, "shortest_Å": 2.39, "mean_Å": 2.53}}, "charge_e": -1.48, "volume_Å³": 12.9, "moment_μB": 0.0, "atoms_near": "Ta 1.77 -0.26 -1.58; Ta -0.98 1.78 1.42; Ta -2.16 -0.88 0.87; Ta 1.98 0.94 1.24; Ta -0.40 -2.23 -1.14; Ta 0.56 2.40 -0.65; Ta -2.21 1.03 -1.02; Ta 1.44 -1.98 1.06; Ta 0.30 -0.42 3.01; Ta -0.46 0.82 -3.09"}, "host_atoms_displaced_over_1_Å_at_the_start": {}, "rise_in_the_cell's_pressure_on_insertion_GPa": 0.12, "estimated_change_at_a_relaxed_volume_eV": {"solution_energy": 0.0, "barrier": -0.02}, "at_the_top": {"neighbours": {"Ta": {"count": 6, "shortest_Å": 2.14, "mean_Å": 2.39}}, "charge_e": -1.43, "volume_Å³": 13.0, "moment_μB": 0.0, "atoms_near": "Ta 1.47 0.63 1.42; Ta -1.76 -0.01 -1.27; Ta -0.46 -2.28 -0.04; Ta -0.15 2.43 -0.55; Ta 2.20 -1.04 -0.74; Ta -1.40 1.46 1.72; N -2.83 0.62 0.50; Ta -2.49 -1.22 1.46; Ta 0.09 -1.40 2.91; Ta 0.34 -1.46 -3.02; N 1.74 -2.96 0.16; Ta 2.82 1.95 -0.60"}, "moving_most_across_the_top": "the guest", "at_the_end": {"neighbours": {"Ta": {"count": 7, "shortest_Å": 2.17, "mean_Å": 2.39}}, "charge_e": -1.54, "volume_Å³": 12.1, "moment_μB": 0.0}, "jump_Å": 3.13, "neighbours_left_behind": 6, "other_atoms_that_moved_over_1_Å": [], "band": [[0.0, 0.0], [0.4, 0.24], [1.0, 0.89], [1.4, 1.65], [1.7, 2.48], [2.2, 2.99], [2.8, 2.57], [3.1, 2.3]], "other_bands'_tops_eV": ["2.99", "3.09", "3.17 (unfinished)", "3.54 (unfinished)"], "moved_with_spin": false, "rise_in_the_cell's_pressure_from_start_to_top_GPa": 0.92}}, {"cell": 3, "solution_energy_eV": {"r²SCAN": -2.07, "PBEsol": -2.04, "RPBE": -1.91}, "barrier_eV": {"r²SCAN": 2.33, "PBEsol": 2.31, "RPBE": 2.15}, "top_over_the_element_eV": {"r²SCAN": 0.26, "PBEsol": 0.27, "RPBE": 0.24}, "end_over_start_eV": {"r²SCAN": 1.93, "PBEsol": 1.93, "RPBE": 1.73}, "log10_of_the_hop's_rate_per_s": {"100 °C": {"r²SCAN": -18.5, "PBEsol": -18.3, "RPBE": -16.1, "spread": 2.4}, "400 °C": {"r²SCAN": -4.3, "PBEsol": -4.2, "RPBE": -2.9, "spread": 1.4}}, "in_r²SCAN": {"start's_distance_from_the_void_Å": 0.2, "at_the_start": {"neighbours": {"Ta": {"count": 8, "shortest_Å": 2.39, "mean_Å": 2.48}}, "charge_e": -1.51, "volume_Å³": 12.4, "moment_μB": 0.0, "atoms_near": "Ta -1.37 -1.90 -0.51; Ta 1.43 -1.86 -0.61; Ta -0.21 -1.41 2.01; Ta -0.43 0.15 -2.43; Ta -0.18 2.21 1.12; Ta -2.15 0.46 1.17; Ta 1.48 1.77 -1.13; Ta 2.20 0.18 1.30; N 2.69 0.02 -0.77; N 0.06 2.29 -2.60; N 1.57 -0.74 3.08; Ta -1.46 2.98 -1.25; Ta -3.03 0.54 -1.78"}, "host_atoms_displaced_over_1_Å_at_the_start": {}, "rise_in_the_cell's_pressure_on_insertion_GPa": 0.32, "estimated_change_at_a_relaxed_volume_eV": {"solution_energy": 0.0, "barrier": -0.03}, "at_the_top": {"neighbours": {"Ta": {"count": 7, "shortest_Å": 2.17, "mean_Å": 2.38}}, "charge_e": -1.62, "volume_Å³": 12.2, "moment_μB": 0.0, "atoms_near": "Ta -0.89 1.27 1.51; Ta -0.05 -1.48 -1.59; Ta 1.42 1.38 -1.03; Ta 0.50 -1.65 1.58; Ta -1.89 -1.30 0.56; Ta -2.00 1.25 -1.02; Ta 2.42 0.35 1.35; N 0.11 2.98 -0.53"}, "moving_most_across_the_top": "Ta, 2.3 Å from the guest", "at_the_end": {"neighbours": {"Ta": {"count": 6, "shortest_Å": 2.14, "mean_Å": 2.24}}, "charge_e": -1.73, "volume_Å³": 12.1, "moment_μB": 0.0}, "jump_Å": 3.73, "neighbours_left_behind": 7, "other_atoms_that_moved_over_1_Å": [], "band": [[0.0, 0.0], [0.8, 0.32], [1.3, 0.86], [2.2, 1.8], [3.0, 1.99], [3.4, 2.31], [3.7, 1.86]], "other_bands'_tops_eV": ["2.49", "2.49", "2.69", "2.69 (unfinished)", "2.75 (unfinished)"], "moved_with_spin": false, "rise_in_the_cell's_pressure_from_start_to_top_GPa": 0.89}}, {"cell": 3, "solution_energy_eV": {"r²SCAN": -0.68, "PBEsol": -0.69, "RPBE": -0.61}, "barrier_eV": {"r²SCAN": 1.06, "PBEsol": 1.06, "RPBE": 0.94}, "top_over_the_element_eV": {"r²SCAN": 0.38, "PBEsol": 0.37, "RPBE": 0.32}, "end_over_start_eV": {"r²SCAN": 0.53, "PBEsol": 0.62, "RPBE": 0.47}, "log10_of_the_hop's_rate_per_s": {"100 °C": {"r²SCAN": -1.4, "PBEsol": -1.4, "RPBE": 0.2, "spread": 1.6}, "400 °C": {"r²SCAN": 5.2, "PBEsol": 5.2, "RPBE": 6.1, "spread": 0.9}}, "in_r²SCAN": {"start's_distance_from_the_void_Å": 0.6, "at_the_start": {"neighbours": {"Ta": {"count": 7, "shortest_Å": 2.19, "mean_Å": 2.44}}, "charge_e": -1.42, "volume_Å³": 12.2, "moment_μB": 0.0, "atoms_near": "Ta 1.23 -0.68 1.68; Ta -0.25 0.62 -2.11; Ta -1.36 1.97 0.05; Ta -0.96 -2.19 0.32; Ta 1.99 1.43 0.09; Ta 1.77 -1.26 -1.47; Ta -1.23 -0.17 2.54; N -2.69 -1.02 0.87; N 0.50 2.95 0.46; N 0.49 -2.91 -1.03; Ta -2.87 -0.55 -1.30; Ta 0.68 2.16 2.51"}, "host_atoms_displaced_over_1_Å_at_the_start": {}, "rise_in_the_cell's_pressure_on_insertion_GPa": 0.72, "estimated_change_at_a_relaxed_volume_eV": {"solution_energy": -0.01, "barrier": -0.02}, "at_the_top": {"neighbours": {"Ta": {"count": 6, "shortest_Å": 2.22, "mean_Å": 2.39}}, "charge_e": -1.52, "volume_Å³": 12.6, "moment_μB": 0.0, "atoms_near": "Ta 0.15 -0.31 2.19; Ta 1.20 1.77 0.60; Ta -1.27 0.63 -1.75; Ta 0.77 -1.53 -1.53; Ta -1.75 -1.51 0.58; Ta -2.17 1.91 0.54; N -0.62 -2.84 -0.63; Ta 2.75 -0.72 1.08; Ta 1.55 1.54 -2.20; N -0.46 3.11 0.88; Ta 0.88 -3.19 0.82"}, "moving_most_across_the_top": "the guest", "at_the_end": {"neighbours": {"Ta": {"count": 6, "shortest_Å": 2.15, "mean_Å": 2.31}}, "charge_e": -1.68, "volume_Å³": 13.0, "moment_μB": 0.0}, "jump_Å": 1.96, "neighbours_left_behind": 3, "other_atoms_that_moved_over_1_Å": [], "band": [[0.0, 0.0], [0.3, 0.17], [0.7, 0.72], [1.1, 1.05], [1.6, 0.82], [1.8, 0.68], [2.0, 0.44]], "other_bands'_tops_eV": ["1.11", "1.17", "1.17", "1.98 (unfinished)"], "moved_with_spin": false, "rise_in_the_cell's_pressure_from_start_to_top_GPa": 0.56}}], "run_times": ["a search for paths on the learned potential PET-MAD-S 1.6 (101 atoms): 1,386 s on 16 vCPUs (Intel Xeon).", "r²SCAN relaxations and elastic bands in our DFT code, for a guest in a void, 12 runs (101 atoms): 37 to 170 s each on one H100.", "searches for saddles and their ends with a learned potential, and not DFT, 6 runs (101 atoms): 27 to 168 s each on one shared H100.", "searches for lower electronic states, and single points in r²SCAN, PBEsol and RPBE, in our DFT code, 7 runs (100 to 101 atoms): 65 to 196 s each on one H100.", "r²SCAN relaxation of an element's crystal in our DFT code (12 atoms): 8 s on 8 vCPUs (AMD EPYC).", "PBEsol relaxation of an element's crystal in our DFT code (12 atoms): 7 s on 8 vCPUs (AMD EPYC).", "RPBE relaxation of an element's crystal in our DFT code (12 atoms): 7 s on 8 vCPUs (AMD EPYC).", "searches for lower electronic states, and single points in r²SCAN, PBEsol and RPBE, in our DFT code, 2 runs (100 atoms): 51 to 53 s each on one H200."]}